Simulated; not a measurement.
{"what": "Modifying a surface, as before an etch: added H, on bare Si(100), with buckled dimers (p(2×2))", "coverage": "2 H atoms in the cell, which is 1.7 per nm², or 1/4 for each (1×1) cell of the unreconstructed face", "series": "The coverage changes, through 2, 4, 6, 8, 10, 12 and 16 in the cell.", "method": "Plane-wave PAW DFT in our DFT code, with a smooth cutoff centred on 570 eV, a Γ-centred 3×3 mesh, a dipole correction, and Gaussian smearing of 0.02 eV, extrapolated to zero. Slabs and gases were relaxed in r²SCAN+rVV10. RPBE, rev-vdW-DF2 and HSE06 are single points on the r²SCAN+rVV10 structures and lattice, and of those only rev-vdW-DF2 has dispersion. The cell keeps the untreated lattice, so a modified layer can be strained. Energies have no zero-point, thermal or spin–orbit terms, and none is a barrier. Each slab's energy had a search for lower electronic states, spin-polarised ones included (a lighter one in HSE06). Each gas is the lowest of a few shapes, in each functional's own lowest spin, which needn't be the measured ground state.", "starting_surface": "H₁₆Si₅₆, over 118.2 Å². The slab was cut from the bulk crystal, with 7 atomic layers and an H-capped back. The lowest 2 layers and their H are held. The p(2×2) buckling stands in for the real face's closely related c(4×2).", "search": "Basin hopping with short anneals, on the learned potentials PET-MAD-XS and PET-MAD-S (1.6), which have no spin, tried 4,852 structures, with the added atoms on the surface, in its bonds and beneath it. The lowest structures on like materials and with other added elements were also tried here, first on a learned potential. The surface's own atoms could move, but none was added or lost. A structure didn't count if a molecule had come off (but for a hydride that hydrogen bonds hold), if two like added atoms had bonded, if one lay among the held atoms, or if it stood over 6 Å above the starting top. DFT calculated 6 of them and relaxed 2, with PET-MAD-S choosing the optimiser's steps. The lowest in this cell needn't be the real surface's form, nor one that it can reach.", "known_errors": "This kind's check against measurements passed for structures, and missed for energies and levels. In r²SCAN+rVV10, 25 bond lengths of adatoms on metals, Si and Ge were off by a mean 1.3% (0.03 Å), and the commonest site was right in all 30 layers, though for I on Ni(100) the lowest structure was a rebuilt one, and not the measured overlayer. It overbound H, O, Cl and I on metals by a mean 12% of the bond to the free atom (0.41 eV in 14 cases, against a mark of 8%), and by 28% in the four with a halogen. On those 14, rev-vdW-DF2 erred by 12% and RPBE by 5%. They take the lowest calculated coverage, which can be below the measured one. In r²SCAN+rVV10, eight changes of a work function, ionisation energy or electron affinity were off by a mean 38% (0.51 eV, against a mark of 25%), and 11 of 12 measured signs were right. The largest error was 87% (2.6 eV), for O on diamond, where the search found a rebuilt layer that the real surface needn't have. No binding energy was checked on a semiconductor. Against nine measured enthalpies of reactions among main-group gases, the bare electronic energies were off by a mean 2% (0.16 eV) in r²SCAN+rVV10, 8% in RPBE, 5% in rev-vdW-DF2 and 2% in HSE06. Against four of tungsten's fluorides, which also lack spin–orbit coupling, r²SCAN+rVV10 overbound by a mean 7% (0.9 eV). Removal energies haven't been checked against measurements, and aren't etch rates. They can jump by several eV between coverages, with how well the hole heals. Of about 1,600 whose remaining atoms another calculation also reached, a fifth were over 10% lower with the rest in its lowest known form. RPBE's removal energies can be far below the others'. In one test each on Si, TiN and HfO₂, relaxing the slabs in RPBE at its own volume raised them by 1, 5 and 19% (up to 0.65 eV), which closed under a fifth of that difference. A second search, twice as hard and from another seed, ended over 0.05 eV a cell above or below the first in 3 of 78 plain overlayers, and in 33 of 76 rebuilt layers. Those 33 differed by a median 3% of the mean reaction energy (0.04 eV), and four by over 10%. On the same structures and one k-point, VASP differed from our DFT code by a mean 0.7% in both 173 reaction energies (0.01 eV) and 100 removal energies (0.03 eV).", "lowest_structure_in_r²SCAN+rVV10": "The added atoms lie on the surface, and break none of its back bonds.", "reaction_energies_eV (negative is downhill)": [{"reaction": "1/2 H₂(g) → H(surface)", "mean_from_the_starting_surface": {"r²SCAN+rVV10": -1.05, "RPBE": -0.84, "rev-vdW-DF2": -0.91, "HSE06": -1.06}, "methods_on_its_sign": "they agree"}, {"reaction": "H(g) → H(surface)", "mean_from_the_starting_surface": {"r²SCAN+rVV10": -3.38, "RPBE": -3.13, "rev-vdW-DF2": -3.34, "HSE06": -3.32}, "methods_on_its_sign": "they agree"}], "taking_off_an_atom": {"about": "The energy to take one atom of the surface into the gas, alone or with ligands from within 5 Å. PET-MAD-S ranked up to 12 unlike atoms that have enough within that reach, mostly with only their own and the nearest others, and DFT relaxed what the easiest of those left behind. That had no further search, so each value is an upper bound on its reaction's energy in this cell. A lone atom was taken from a modified site. Bonds and moves are net changes, since a like atom can drop into the hole. Only these products were tried.", "from_this_surface": [{"leaves_as": "SiH(g)", "its_unpaired_electrons_in_r²SCAN+rVV10": 1, "energy_eV": {"r²SCAN+rVV10": 6.46, "RPBE": 5.69, "rev-vdW-DF2": 6.03, "HSE06": 6.45}, "methods_on_the_sign": "they agree", "bonds_cut": {"Si–Si": 3, "Si–H": 1}, "its_ligands": "It had none of its 1 ligand, and took 1 from other atoms.", "atoms_tried": 9, "largest_move_of_the_rest_Å": 0.45}, {"leaves_as": "SiH₂(g)", "its_unpaired_electrons_in_r²SCAN+rVV10": 0, "energy_eV": {"r²SCAN+rVV10": 6.5, "RPBE": 5.51, "rev-vdW-DF2": 5.81, "HSE06": 6.45}, "methods_on_the_sign": "they agree", "bonds_cut": {"Si–Si": 3, "Si–H": 1}, "its_ligands": "It had 1 of its 2 ligands, and took 1 from other atoms.", "atoms_tried": 4, "largest_move_of_the_rest_Å": 0.84}], "from_the_starting_surface": [{"leaves_as": "Si(g)", "its_unpaired_electrons_in_r²SCAN+rVV10": 2, "energy_eV": {"r²SCAN+rVV10": 6.2, "RPBE": 5.56, "rev-vdW-DF2": 5.83, "HSE06": 6.2}, "methods_on_the_sign": "they agree", "bonds_cut": {"Si–Si": 3}, "atoms_tried": 4, "largest_move_of_the_rest_Å": 0.83}]}, "the_modified_layer": {"about": "All in r²SCAN+rVV10, as means over each group. For the surface's own atoms, two numbers are the values before and after the modification. Bonds are judged by distance. A back bond joins two of the starting surface's atoms, other than H and terminal groups, and counts as broken once it's 25% longer or another atom has gone into it. ICOHP (more negative for a stronger covalent bond, and not a bond energy) and the bond order ICOBI come from our DFT code's own, still provisional projection, and compare only between bonds of the same elements. Bader's charges are left out where their basins are in doubt. Löwdin's depend on the projection, and show only trends.", "added_atoms": [{"atoms": "2 H, bonded to 1 Si", "height_over_those_Å": 1.39, "Bader_charge_e": -0.66, "Löwdin_charge_e": -0.04, "H–Si": {"length_Å": 1.492, "ICOHP_eV": -6.1, "ICOBI": 0.94}}], "lowest_and_highest_added_atom_over_the_starting_top_Å": [1.12, 1.13], "mean_distance_to_the_nearest_like_added_atom_Å": {"H": 3.47}, "the_surface's_atoms": [{"atoms": "2 Si, bonded to 1 H of the added atoms", "rise_Å": 0.09, "Bader_charge_e": [-0.02, 0.72], "change_of_Löwdin_charge_e": 0.1, "back_bonds_an_atom": {"before": 3.0, "kept": 3.0}, "kept_back_bonds": {"to": "Si", "length_Å": [2.352, 2.375], "ICOHP_eV": [-5.59, -5.32], "ICOBI": [1.001, 0.925]}}], "broken_back_bonds_in_the_cell": 0}, "levels_eV": {"about": "The edges are the highest filled and lowest empty levels on the mesh, from the vacuum over the top face. The whole slab's are often states of its untreated back. They are a thin slab's, which may be surface states, and aren't the bulk's ionisation energy or electron affinity.", "edges": {"r²SCAN+rVV10": {"before": {"whole_slab": [-5.34, -4.99]}, "after": {"whole_slab": [-5.28, -4.7]}}, "HSE06": {"before": {"whole_slab": [-5.5, -4.79]}, "after": {"whole_slab": [-5.44, -4.51]}}}, "rise_of_the_vacuum_level_over_the_held_atoms'_potential": {"r²SCAN+rVV10": -0.1, "RPBE": -0.08, "rev-vdW-DF2": -0.07, "HSE06": -0.1}}, "other_structures": {"others_that_r²SCAN+rVV10_relaxed_to_within_0.01_to_0.2_eV_a_cell": 0}, "structure": {"about": "Relaxed in r²SCAN+rVV10, in Cartesian Å, and without its 48 deepest atoms.", "cell": [[10.872, 0.0, 0.0], [0.0, 10.872, 0.0], [0.0, 0.0, 29.0]], "added": ["H 8.05 5.54 12.35", "H 5.59 8.00 12.34"], "others": ["Si 0.45 2.27 11.23", "Si 5.03 3.15 11.19", "Si 10.44 8.56 11.19", "Si 6.00 7.59 10.97", "Si 7.69 5.90 10.94", "Si 2.02 0.70 10.50", "Si 3.43 4.68 10.49", "Si 8.91 10.16 10.49", "Si 1.35 3.92 9.77", "Si 9.67 1.37 9.77", "Si 4.08 1.50 9.77", "Si 1.22 9.51 9.76", "Si 6.68 4.12 9.76", "Si 9.47 6.91 9.76", "Si 4.18 6.74 9.72", "Si 6.85 9.41 9.72", "Si 10.87 5.44 8.52", "Si 8.15 2.72 8.52", "Si 5.43 0.01 8.49", "Si 2.71 8.16 8.49", "Si 2.72 2.71 8.24", "Si 0.00 10.87 8.23", "Si 5.47 5.42 8.22", "Si 8.17 8.12 8.22"]}, "run_times": ["r²SCAN+rVV10 relaxation of the starting surface in our DFT code, with other functionals' single points (72 atoms): 426 s on 16 vCPUs (AMD EPYC).", "r²SCAN+rVV10 relaxations of a gas in our DFT code, with other functionals' single points, 5 runs (1 to 3 atoms): 29 to 682 s each on 8 vCPUs (AMD EPYC).", "r²SCAN+rVV10 relaxations with the treatment undone, in our DFT code (72 atoms): 265 s on 16 vCPUs (AMD EPYC).", "r²SCAN+rVV10 relaxations of the surfaces that products leave behind, in our DFT code, with other functionals' single points, 3 runs (71 to 72 atoms): 1,084 to 9,379 s each on 16 vCPUs (AMD EPYC, Intel Xeon).", "HSE06 single points in our DFT code, from r²SCAN+rVV10's states, 2 runs (71 atoms): 52 to 59 s each on one H200.", "basin hopping on the learned potentials PET-MAD-XS and PET-MAD-S (1.6), 2 runs (74 atoms): 688 to 791 s each on 16 vCPUs (AMD EPYC).", "r²SCAN+rVV10 relaxations of a coverage's candidates in our DFT code, with other functionals' single points (74 atoms): 1,662 s on 16 vCPUs (AMD EPYC).", "relaxations with a learned potential, and not DFT, 2 runs (74 atoms): 1 s each on one shared H100.", "HSE06 single points in our DFT code, from r²SCAN+rVV10's states (72 atoms): 37 s on one H100."]}